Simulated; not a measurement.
{"formula": "Cs3Ce2ScTe6", "space_group": "C2/m", "property": "electric field gradients and quadrupole couplings", "method": {"name": "r²SCAN+rVV10", "program": "dft", "known_error": "In our tests on 74 crystals, none a known magnet or with a U, 83 quadrupole couplings lay typically 10% from the measured ones, but small ones can be far off, and in four salts with nearly degenerate d orbitals Fe's Mössbauer splittings were mostly 1.6 to 3 times too large."}, "notes": ["The gradients are for atoms at rest. Vzz is the tensor's principal value of largest size. A coupling is the size of eQVzz/h, for the isotope's tabulated quadrupole moment Q (Stone, IAEA, INDC(NDS)-0833, 2021). A site's number counts its element's sites in the structure's order.", "Spin–orbit coupling is left out, which can move the gradients at and beside Ce and Te. In our tests it moved some heavy elements' by next to nothing, and Bi's in Bi₂Se₃ by over half.", "The gradients are those of the magnetic state, whose order, uneven filling of the orbitals or slight distortion can give a site a gradient or an asymmetry that the structure's symmetry forbids. Where it makes a site's atoms differ, the largest is given. An NQR line leaves out the hyperfine field of that order, which would split it.", "The remaining notes are on the crystal's structure and ground state.", "r²SCAN leaves the 4f electron of trivalent Ce at the Fermi level, which can make an insulator a metal. A partly filled 4f shell has several states in r²SCAN, and a calculation can end in one that is up to 0.1 eV per atom above the lowest.", "r²SCAN+rVV10 can choose the wrong magnetic order, or give one to a crystal that really has none."], "caution": "The crystal's structure or ground state is in some doubt; see the notes after the results.", "structure": {"cell": {"a": 7.915, "b": 13.703, "c": 9.215, "beta": 106.66}, "sites": [["Cs", "2a", 0, 0, 0], ["Cs", "4g", 0, 0.3262, 0], ["Ce", "4h", 0, 0.1659, 0.5], ["Sc", "2d", 0, 0.5, 0.5], ["Te", "4i", 0.2515, 0, 0.6939], ["Te", "8j", 0.22, 0.3433, 0.6902]], "relaxed_in": "r²SCAN+rVV10", "starting_structure": "a calculated one from the Alexandria database"}, "values": {"sites": {"Cs1": {"Vzz_1e21_V_per_m2": -10.4, "asymmetry": 0.0, "isotope": "133Cs", "quadrupole_coupling_size_MHz": 0.865, "highest_NQR_line_MHz": 0.185}, "Cs2": {"Vzz_1e21_V_per_m2": -10.1, "asymmetry": 0.04, "isotope": "133Cs", "quadrupole_coupling_size_MHz": 0.835, "highest_NQR_line_MHz": 0.179}, "Ce": {"Vzz_1e21_V_per_m2": null}, "Sc": {"Vzz_1e21_V_per_m2": 0.23, "asymmetry": 0.5, "Vzz_axis": "at 79° to its shortest bond (to Te)", "isotope": "45Sc", "quadrupole_coupling_size_MHz": 1.25, "highest_NQR_line_MHz": 0.26}, "Te1": {"Vzz_1e21_V_per_m2": 6.89, "asymmetry": 0.12}, "Te2": {"Vzz_1e21_V_per_m2": 6.62, "asymmetry": 0.03}}}, "ground_state": {"method": "r²SCAN+rVV10", "program": "dft", "energy_above_hull_meV_per_atom": 15, "magnetic_order": "antiferromagnetic"}, "notes_on_the_results": {"notes": ["In 10²¹ V/m², Vzz comes out as +2.17 (asymmetry 0.13) at Ce. That isn't given as a value, since the f shell may be partly filled, and this calculation can't be relied on for which of its orbitals are filled.", "The remaining notes are on the crystal's structure and ground state.", "Beside the open 4f shell of trivalent Ce, the gap in r²SCAN+rVV10 usually opens at the 4f levels, and one of this size was typically a third of HSE06's in our tests."]}, "run_times": {"this_property": ["r²SCAN+rVV10 single point with electric field gradients (12 atoms, 100 k-points, spin-polarised): 1.9 min on 16 vCPUs (Intel Xeon)."]}}